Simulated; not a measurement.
{"material": "amorphous TeO₂", "defect": "S in place of O", "method": "These results are calculated by density functional theory, in the hybrid HSE06 unless a key names another functional. The film is modelled by 6 periodic cells, with no surface, which were chosen from 8 for a low energy and a wide gap. First the learned potential PET-MAD-S 1.6 quenched them from the melt at about 50 K/ps, with springs to keep hot anions from pairing. r²SCAN then aged each by keeping whichever of over 100 local disturbances lowered it, and r²SCAN+rVV10 relaxed it to zero stress. Plain r²SCAN then relaxed its atoms once more. Each site is a random O atom of a cell. The film only relaxes about the defect, and isn't melted or annealed with it, so an impurity that was there during growth may be bonded otherwise. Our plane-wave PAW DFT code relaxed each charge at fixed volume and spin, first in r²SCAN (500 eV) from distorted starts and from the neighbouring charges' structures, and then in HSE06 (450 eV) from the best of those, at Γ. Spin–orbit coupling and zero-point motion are left out. Charged cells have Kumagai and Oba's correction, and vertical levels that of Gake et al., both in our own code, with the film's dielectric constants from perturbation theory in r²SCAN, at Γ in one to three of its cells.", "known_error": "In our tests, mostly on vacancies, H and main-group guests in oxides and nitrides, a site's thermodynamic level in HSE06 moved by 0.05 eV in VASP at the same structures (root mean square), by 0.2 in a cell four times as large, and by 0.2 with 60% more starts, which moved a mean of six sites by 0.1. Most hardly moved, and a few by 1 eV or more. Those starts moved HSE06's vertical levels by 0.4 eV, and formation energies in both HSE06 and r²SCAN by 0.2, apart from two sites in Si₃N₄. Where we compared them, HSE06's gaps of such cells lay from about 1.5 eV under measured ones (SiO₂ and AlN) to about 1 over (Nb₂O₅), so whether a level near an edge is in a real film's gap isn't settled.", "check_against_measurements": "In HSE06, eleven vertical levels in amorphous oxides were 0.9 eV from measured absorption, photoemission and detrapping energies (root mean square), which misses our bar of 0.6, though an absorption also has the attraction that these leave out. The error in a change was 1.2 eV, against 2.1 for predicting none. HSE06's thermodynamic levels in two silicate glasses failed against redox potentials in melts: under 80% of pairs were in order, and changes were worse than predicting none. A melt compensates each charge and these cells don't, and the errors follow the defect's charge, by about 1 eV for each unit.", "definitions": "A level is the Fermi level at which two relaxed charges are equal in energy, whatever barrier lies between them. A vertical level keeps the atoms of its first charge, and has no attraction between electron and hole. Each method's edges are its own highest filled and lowest empty levels of the same cell with nothing added. They can be tail states, and they and the film's own traps can lie on the miscoordinated atoms that a fast quench leaves. U is the level at which a charge gains an electron less that at which it loses one. It is given only at sites where every carrier is on or beside the defect, so its mean needn't be the difference of the mean levels. A carrier counts as spread if under about half of it lies in a sphere of 15 atoms' volume. So small a cell can't hold a shallow, hydrogen-like state. A state with no unpaired electron is spin-restricted. Each method has its own state of each charge, which is the lowest that it found, except that one with a spread carrier has to be 0.7 eV lower to count, and one with a carrier trapped elsewhere 0.5 eV. Charges that weren't tried can be lower, as the film itself can trap further carriers. A bond is any contact within 0.45 Å of the covalent radii's sum that no third atom bridges at over 80°. Formation energies have the Fermi level at the method's own valence edge, and exchange atoms with orthorhombic S₈ and O₂ molecules. They leave out what the glass itself gained, where undoing the defect shows a gain. An atom's spin or share is that in its Voronoi cell.", "charges_tried": ["+2", "+1", "0", "−1"], "site": "2 of 6", "place_angstrom": [5.51, 1.97, 8.51], "bonds_of_the_O_that_was_there_in_r2scan": "Te at 1.86, Te at 2.18 Å", "the_host_cells_atoms_by_number_of_bonds_in_r2scan": {"O": {"1": 3, "2": 61, "3": 4}, "Te": {"3": 4, "4": 23, "5": 7}}, "structure_before_relaxing_made_from_the_r2scan_host": {"lattice_angstrom": [[11.875, -0.274, -0.096], [-0.276, 11.321, -0.369], [-0.094, -0.368, 12.148]], "positions_angstrom": {"O1": [9.17, 8.44, 3.34], "O2": [10.8, 4.76, 4.4], "O3": [7.98, 9.29, 10.76], "O4": [1.72, 1.35, 4.71], "O5": [10.44, 8.82, 9.7], "O6": [8.08, 7.05, 5.63], "O7": [1.74, 7.91, 6.35], "O8": [10.52, 5.66, -0.03], "O9": [5.07, 6.72, 0.19], "O10": [6.28, 2.93, 11.0], "O11": [9.37, 10.06, 1.0], "O12": [4.17, 10.46, 2.33], "O13": [7.7, 7.61, 0.22], "O14": [1.58, 10.62, 2.7], "O15": [9.9, 0.14, 11.17], "O16": [0.99, 3.22, 6.39], "O17": [2.23, 3.52, 2.5], "O18": [8.88, -0.44, 8.78], "O19": [7.36, 4.9, 0.74], "O20": [0.76, 5.77, 2.8], "O21": [0.25, 9.66, 0.37], "O22": [8.53, 2.53, 0.25], "O23": [11.3, 3.49, 1.81], "O24": [9.16, 2.51, 4.29], "O25": [6.37, 0.88, 1.3], "O26": [0.35, 1.1, 0.58], "O27": [8.55, 2.21, 9.59], "O28": [0.3, 5.45, 7.47], "O29": [3.61, 11.14, 4.86], "O30": [8.28, 4.85, 3.25], "O31": [1.96, 0.86, 10.49], "O32": [6.3, 7.31, 8.41], "O33": [2.4, 10.84, -0.3], "O34": [9.06, -0.07, 3.71], "O35": [6.24, 4.85, 7.01], "O36": [5.52, 9.55, 0.29], "O37": [9.56, 2.47, 6.93], "O38": [11.2, 7.95, 7.11], "O39": [9.17, 9.71, 5.78], "O40": [3.91, 3.78, 5.82], "O41": [6.52, 9.47, 6.56], "O42": [0.54, 4.77, 10.27], "O43": [11.07, 10.39, 7.67], "O44": [6.29, 0.84, 3.87], "O45": [3.74, 2.68, 10.6], "O46": [1.04, 10.4, 5.82], "O47": [3.45, 1.93, 0.84], "O48": [1.85, 7.15, 0.04], "O49": [6.03, 10.06, 9.38], "O50": [10.93, 2.6, 11.46], "O51": [3.94, 6.44, 6.24], "O52": [4.9, 3.08, 2.72], "O53": [6.54, 3.3, 4.79], "O54": [8.67, 6.76, 9.83], "O55": [5.05, 7.75, 4.2], "O56": [4.21, 10.77, 7.48], "O57": [4.13, 5.55, 2.65], "O58": [2.5, 7.72, 3.89], "O59": [6.91, 4.81, 9.49], "O60": [3.84, 7.98, 10.49], "O61": [1.45, 7.14, 9.38], "O62": [10.05, 4.32, 8.85], "O63": [6.67, 6.88, 2.59], "O64": [2.94, 1.52, 7.27], "O65": [0.37, 8.28, 2.51], "O66": [1.61, 5.4, 5.06], "O67": [11.09, 0.78, 5.24], "Te68": [2.08, 4.7, 6.76], "Te69": [0.09, 4.82, 0.13], "Te70": [6.03, 10.66, 1.96], "Te71": [0.67, 7.16, 4.13], "Te72": [8.23, 6.32, 1.64], "Te73": [4.78, 7.26, 2.29], "Te74": [3.58, 8.12, 5.48], "Te75": [1.05, 1.15, 6.46], "Te76": [11.56, 5.77, 9.03], "Te77": [0.85, 9.36, 7.4], "Te78": [3.68, 0.81, 11.28], "Te79": [3.72, 3.85, 1.44], "Te80": [10.1, 9.98, 2.67], "Te81": [9.26, 0.92, 5.47], "Te82": [10.19, 2.45, 8.7], "Te83": [7.76, 8.7, 4.92], "Te84": [10.34, 1.6, 0.57], "Te85": [5.13, 3.48, 9.51], "Te86": [4.66, 0.97, 6.77], "Te87": [5.34, 4.9, 5.34], "Te88": [9.64, 9.16, 7.8], "Te89": [7.59, 5.99, 8.17], "Te90": [9.02, 4.38, 4.88], "Te91": [9.47, 8.36, -1.06], "Te92": [6.72, 2.46, 2.99], "Te93": [8.04, -0.22, 10.44], "Te94": [0.83, -0.55, 11.47], "Te95": [0.47, 3.98, 3.51], "Te96": [8.08, 3.63, 11.23], "Te97": [1.73, 9.13, 1.4], "Te98": [5.32, 9.12, 7.94], "Te99": [5.81, 7.73, 11.31], "Te100": [2.72, 6.45, 10.64], "Te101": [3.21, 0.54, 3.6], "S102": [5.51, 1.97, 8.51]}}, "gap_in_hse06_ev": 3.9, "gap_in_r2scan_ev": 3.06, "levels": [{"charges": "+2/+1", "above_valence_edge_in_hse06_ev": 2.36, "below_conduction_edge_in_hse06_ev": 1.54, "above_valence_edge_in_r2scan_ev": 1.7}, {"charges": "+1/0", "above_valence_edge_in_hse06_ev": 0.67, "below_conduction_edge_in_hse06_ev": 3.23, "above_valence_edge_in_r2scan_ev": 0.32}, {"charges": "0/−1", "above_valence_edge_in_hse06_ev": 3.11, "below_conduction_edge_in_hse06_ev": 0.78, "above_valence_edge_in_r2scan_ev": 2.57, "notes_on_hse06": ["Here the spin changes on the atoms beside the S, and hardly on the S itself."]}, {"charges": "+2/0", "above_valence_edge_in_hse06_ev": 1.51, "below_conduction_edge_in_hse06_ev": 2.38, "above_valence_edge_in_r2scan_ev": 1.01}], "vertical_levels": [{"from_charge": "+1", "to_charge": "0", "above_valence_edge_in_hse06_ev": 1.95, "below_conduction_edge_in_hse06_ev": 1.94}, {"from_charge": "0", "to_charge": "+1", "above_valence_edge_in_hse06_ev": -0.16, "below_conduction_edge_in_hse06_ev": 4.05, "notes_on_hse06": ["Here it lies within the valence band."]}, {"from_charge": "−1", "to_charge": "0", "above_valence_edge_in_hse06_ev": 1.17, "below_conduction_edge_in_hse06_ev": 2.73}], "u_by_charge_in_hse06_ev": {"+1": -1.69, "0": 2.44}, "states_in_hse06": [{"charge": "+2", "unpaired_electrons": 0, "carriers": "on or beside the defect", "lowest_of_the_charges_tried_at_fermi_levels": "below 1.51 eV", "formation_energy_in_r2scan_ev": 0.23, "correction_included_in_hse06_ev": 0.44, "bonds_of_the_added_S": "O at 1.63, Te at 2.40 Å", "new_bonds_between_anions": ["O35–S102 at 1.63 Å"], "unpaired_electrons_tried_in_either_method": [0, 2], "starts": {"HSE06": 1, "r²SCAN": 20}, "largest_force_ev_per_angstrom": 0.014, "relaxed_positions_of_atoms_that_moved_over_0.15_angstrom": {"O2": [10.87, 4.62, 4.33], "O7": [1.66, 7.95, 6.22], "O8": [10.34, 5.57, 0.06], "O17": [2.22, 3.41, 2.18], "O21": [0.4, 9.76, 0.36], "O24": [9.01, 2.52, 4.26], "O26": [0.48, 1.22, 0.3], "O31": [2.31, 0.56, 10.16], "O32": [6.86, 7.76, 8.42], "O33": [2.53, 11.13, -0.16], "O35": [6.2, 4.69, 6.88], "O36": [5.51, 9.44, 0.46], "O40": [3.76, 3.78, 5.56], "O41": [6.23, 9.52, 6.47], "O42": [0.45, 4.89, 10.32], "O45": [4.7, 1.67, 9.43], "O47": [3.65, 2.62, -0.25], "O49": [5.98, 10.26, 9.26], "O52": [4.82, 2.77, 2.22], "O53": [6.24, 3.36, 4.48], "O54": [8.82, 6.72, 9.97], "O56": [3.81, 10.42, 7.56], "O57": [4.34, 5.38, 2.76], "O59": [6.47, 5.34, 9.71], "O64": [2.79, 1.44, 7.22], "Te75": [0.91, 1.14, 6.4], "Te78": [3.95, 0.59, 11.06], "Te79": [3.72, 3.95, 1.25], "Te84": [10.46, 1.58, 0.46], "Te86": [4.42, 0.63, 6.93], "Te87": [5.19, 4.86, 5.1], "Te89": [7.72, 6.13, 8.54], "Te91": [9.51, 8.54, -0.92], "Te92": [6.63, 2.39, 2.76], "Te94": [1.06, -0.56, 11.41], "S102": [6.36, 3.21, 7.55]}}, {"charge": "+1", "unpaired_electrons": 1, "carriers": "on or beside the defect", "formation_energy_in_r2scan_ev": 1.93, "correction_included_in_hse06_ev": 0.16, "bonds_of_the_added_S": "Te at 2.35 Å", "atoms_with_most_spin": [{"atom": "S102", "spin": 0.59}, {"atom": "O27", "spin": 0.19, "from_the_added_atom_angstrom": 2.4, "bonds": "Te at 1.89, Te at 2.38 Å"}], "unpaired_electrons_tried_in_either_method": [1], "starts": {"HSE06": 1, "r²SCAN": 15}, "largest_force_ev_per_angstrom": 0.012, "relaxed_positions_of_atoms_that_moved_over_0.15_angstrom": {"O6": [8.08, 7.15, 5.77], "O8": [10.4, 5.56, 0.08], "O10": [6.33, 3.09, 11.11], "O17": [2.25, 3.57, 2.36], "O19": [7.47, 4.93, 0.85], "O31": [2.11, 0.66, 10.53], "O32": [6.41, 7.43, 8.41], "O33": [2.34, 10.66, -0.14], "O45": [4.08, 2.28, 10.17], "O47": [3.53, 2.01, 0.66], "O59": [6.91, 4.97, 9.55], "O64": [2.81, 1.43, 7.22], "Te75": [0.91, 1.13, 6.38], "Te78": [3.84, 0.71, 11.24], "Te85": [5.43, 3.54, 9.45], "Te86": [4.44, 0.83, 6.62], "Te96": [8.15, 3.72, 11.4], "Te101": [3.1, 0.58, 3.48], "S102": [6.67, 1.98, 8.2]}}, {"charge": "0", "unpaired_electrons": 0, "lowest_of_the_charges_tried_at_fermi_levels": "above 1.51 eV and below 3.11 eV", "formation_energy_in_r2scan_ev": 2.25, "bonds_of_the_added_S": "Te at 2.28, Te at 2.64 Å", "other_minima": [{"uncorrected_energy_over_this_in_hse06_ev": 0.06, "unpaired_electrons": 0}], "unpaired_electrons_tried_in_either_method": [0], "starts": {"HSE06": 2, "r²SCAN": 14}, "largest_force_ev_per_angstrom": 0.032, "relaxed_positions_of_atoms_that_moved_over_0.15_angstrom": {"O10": [6.3, 3.09, 11.17], "O12": [4.11, 10.52, 2.2], "O14": [1.48, 10.64, 2.54], "O19": [7.48, 4.9, 0.87], "O21": [0.3, 9.58, 0.21], "O27": [8.64, 2.24, 9.72], "O29": [3.43, 10.97, 4.7], "O30": [8.24, 4.95, 3.37], "O56": [4.11, 10.6, 7.33], "O64": [2.89, 1.39, 7.16], "Te85": [5.24, 3.58, 9.6], "Te86": [4.53, 0.76, 6.56], "Te101": [3.09, 0.51, 3.49], "S102": [6.04, 1.76, 8.48]}}, {"charge": "−1", "unpaired_electrons": 1, "carriers": "on or beside the defect", "lowest_of_the_charges_tried_at_fermi_levels": "above 3.11 eV", "formation_energy_in_r2scan_ev": 4.82, "correction_included_in_hse06_ev": -0.02, "bonds_of_the_added_S": "Te at 2.30, Te at 2.64 Å", "atoms_with_most_spin": [{"atom": "Te85", "spin": 0.57, "from_the_added_atom_angstrom": 2.3, "bonds": "O at 2.08, O at 2.09, S at 2.30 Å"}], "unpaired_electrons_tried_in_either_method": [1], "starts": {"HSE06": 1, "r²SCAN": 12}, "largest_force_ev_per_angstrom": 0.025, "relaxed_positions_of_atoms_that_moved_over_0.15_angstrom": {"O1": [9.67, 8.46, 3.97], "O3": [8.02, 9.22, 10.94], "O5": [10.49, 8.84, 9.88], "O6": [8.41, 7.36, 6.15], "O10": [6.17, 2.79, 11.6], "O11": [9.09, 9.11, 1.37], "O13": [7.78, 7.22, -0.03], "O15": [9.92, 0.02, 11.64], "O17": [2.29, 3.66, 2.33], "O18": [9.12, -0.39, 9.16], "O19": [7.43, 4.83, 1.16], "O21": [0.08, 9.7, 0.45], "O22": [8.74, 2.56, 0.59], "O24": [9.12, 2.64, 4.17], "O25": [6.55, 0.74, 1.29], "O26": [0.55, 1.18, 0.64], "O27": [8.59, 2.09, 9.94], "O29": [3.51, 11.07, 4.75], "O30": [8.22, 5.29, 3.65], "O31": [2.21, 0.62, 10.52], "O33": [2.33, 10.54, -0.09], "O34": [9.04, -0.28, 3.67], "O36": [5.59, 9.37, 0.37], "O37": [9.42, 2.04, 7.16], "O38": [11.34, 8.02, 7.32], "O39": [9.07, 10.19, 5.9], "O43": [11.29, 10.45, 7.9], "O45": [3.47, 2.93, 10.39], "O47": [3.57, 2.05, 0.65], "O48": [1.7, 7.29, -0.09], "O49": [6.17, 10.14, 9.33], "O54": [8.76, 6.89, 9.61], "O57": [4.31, 5.54, 2.65], "O59": [6.75, 4.99, 9.5], "O62": [10.04, 4.18, 8.8], "O63": [6.71, 7.21, 2.46], "O64": [2.82, 1.4, 7.21], "O65": [0.22, 8.38, 2.63], "Te76": [11.49, 5.66, 8.94], "Te77": [1.01, 9.39, 7.46], "Te78": [3.92, 1.21, 11.02], "Te79": [3.86, 3.89, 1.38], "Te80": [10.15, 9.79, 2.69], "Te81": [9.17, 0.75, 5.42], "Te82": [10.13, 2.28, 8.87], "Te83": [7.97, 8.79, 5.12], "Te84": [10.53, 1.7, 0.79], "Te85": [4.91, 4.0, 9.34], "Te86": [4.53, 0.95, 6.6], "Te88": [9.86, 9.26, 8.12], "Te91": [9.42, 8.2, -0.97], "Te93": [8.15, -0.24, 10.74], "Te95": [0.6, 4.1, 3.52], "Te96": [7.85, 3.5, 11.58], "S102": [5.82, 2.0, 8.66]}}]}